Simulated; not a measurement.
{"formula": "Lu(HSeO3)(SeO3)·2H2O", "space_group": "P2_12_12_1", "property": "relaxed structure and formation energy", "method": {"name": "r²SCAN+rVV10", "program": "dft", "known_error": "On layered crystals in our tests, it missed measured formation enthalpies by 0.08 eV per atom and volumes by 1.9% on average. Its competing phases and elements may have used any of our builds. Put on one zero, their energies agreed within 0.13 meV per atom in nine of ten, but about one magnetic run in fifty ended in another state."}, "notes": ["The hull is built from a list of measured and predicted phases of these elements, in the same method. Most of those were relaxed by a learned potential and then loosely by DFT, which in a few left the potential's cell as it was.", "The formation energy leaves out zero-point energy, which matters with so much hydrogen.", "A label such as H1 counts that element's sites, in the structure's order.", "Our list of phases has no other structure of this formula, so none was compared.", "The gap in r²SCAN+rVV10 is typically 20 to 30% too narrow, by our tests."], "structure": {"cell": {"a": 6.468, "b": 6.789, "c": 15.836}, "sites": [["Lu", "4a", 0.1228, 0.118, 0.2171], ["H", "4a", 0.0412, 0.2545, 0.8985], ["H", "4a", 0.025, 0.4263, 0.1016], ["H", "4a", 0.1084, 0.2569, 0.0399], ["H", "4a", 0.182, 0.0764, 0.9167], ["H", "4a", 0.1858, 0.167, 0.5483], ["Se", "4a", 0.129, 0.3269, 0.4229], ["Se", "4a", 0.1508, 0.3767, 0.7268], ["O", "4a", 0.0368, 0.8882, 0.699], ["O", "4a", 0.0572, 0.2074, 0.5176], ["O", "4a", 0.1095, 0.9093, 0.1014], ["O", "4a", 0.0878, 0.1684, 0.9438], ["O", "4a", 0.1119, 0.3087, 0.0986], ["O", "4a", 0.1467, 0.1206, 0.362], ["O", "4a", 0.1852, 0.4392, 0.2598], ["O", "4a", 0.1906, 0.8008, 0.2667]], "relaxed_in": "r²SCAN+rVV10", "before_relaxation": {"source": "a measured one from the Crystallography Open Database", "space_group": "P2_12_12_1", "cell": {"a": 6.473, "b": 6.845, "c": 16.242}, "sites": [["Lu", "4a", 0.1235, 0.1082, 0.2171], ["H", "4a", 0.04, 0.25, 0.91], ["H", "4a", 0.06, 0.402, 0.113], ["H", "4a", 0.11, 0.27, 0.053], ["H", "4a", 0.17, 0.094, 0.926], ["H", "4a", 0.1797, 0.1694, 0.5372], ["Se", "4a", 0.138, 0.3131, 0.4179], ["Se", "4a", 0.1518, 0.3854, 0.7275], ["O", "4a", 0.0352, 0.8987, 0.7025], ["O", "4a", 0.0707, 0.1988, 0.5108], ["O", "4a", 0.0965, 0.906, 0.1024], ["O", "4a", 0.106, 0.1915, 0.9438], ["O", "4a", 0.1186, 0.3005, 0.1018], ["O", "4a", 0.1449, 0.1104, 0.359], ["O", "4a", 0.1861, 0.431, 0.2594], ["O", "4a", 0.1885, 0.7898, 0.264]]}}, "values": {"formation_energy_eV_per_atom": -1.488, "energy_above_hull_meV_per_atom": 0, "cohesive_energy_eV_per_atom": 4.27, "band_gap_eV": 5.01, "gap_is_direct": false, "least_direct_gap_eV": 5.12, "density_g_per_cm3": 4.45, "volume_Å3_per_atom": 10.87, "magnetic_order": "none", "dimensions_of_bonding": 2, "is_polar": false, "nearest_neighbours_Å": {"H–O": 0.97, "Se–O": 1.68, "Lu–O": 2.22}, "neighbours": {"Lu": "8 O at 2.22 to 2.39 Å", "H1, H2 and H4": "1 O at 0.97 to 0.98 Å, facing 1 O at 1.82 to 1.94 Å (O–H···O 163 to 176°)", "H3 and H5": "1 O at 0.99 to 1.00 Å, facing 1 O at 1.64 to 1.65 Å (O–H···O 177°)", "Se1 and Se2": "3 O at 1.68 to 1.77 Å [SeO₃ trigonal pyramid]", "O1 and O6": "1 Se at 1.69 to 1.70 Å and 1 Lu at 2.22 to 2.30 Å", "O2": "1 H at 1.00 Å and 1 Se at 1.77 Å", "O3": "1 H at 1.65 Å (bonded to another atom), 1 Se at 1.68 Å and 1 Lu at 2.32 Å", "O4": "2 H at 0.97 Å (105° apart)", "O5": "2 H at 0.98 and 0.99 Å (109° apart) and 1 Lu at 2.28 Å", "O7 and O8": "1 Se at 1.70 to 1.72 Å and 2 Lu at 2.32 to 2.39 Å"}, "shortest_distances_of_other_pairs_Å": {"Lu–Lu": 3.89}, "lowest_mixture_of_other_formulas": [{"formula": "Lu2(SeO3)3", "space_group": "P-1", "share_of_atoms": 0.438, "formation_energy_eV_per_atom": -2.051, "structure_is_by_analogy": true}, {"formula": "H2O", "space_group": "R-3", "share_of_atoms": 0.375, "formation_energy_eV_per_atom": -1.067, "structure_is_from": "the Materials Project"}, {"formula": "H2SeO3", "space_group": "P2_12_12_1", "share_of_atoms": 0.188, "formation_energy_eV_per_atom": -0.918, "structure_is_from": "the Materials Project"}], "energy_above_that_mixture_meV_per_atom": -18}, "measured": ["Measured at an unlisted temperature: a = 6.473 Å, b = 6.845 Å and c = 16.242 Å (Wu et al., Chemistry of Materials, 2020; COD 4003517). The relaxed volume is 3.4% smaller. In the measured cell, the relaxed fractional coordinates put every atom but H within 0.20 Å of its measured place, and every H within 0.34 Å. A measured place of H is often rough, above all where it was found with X-rays, which hardly see H and put it too near the atom that it is bonded to.", "Measured: volume 11.24 Å³/atom (293 K, diffraction)."], "notes_on_the_results": {"notes": ["DFT reaches this structure both by itself and after a learned potential has taken the relaxation's first steps. No distortion of lower symmetry was looked for, except any that an order of spins or orbitals brings, so the crystal may be unstable against one.", "Through its 8 O, Lu shares edges with 2 Lu and 1 Se, and corners with 5 Se. Through its 3 O, Se1 shares corners with 2 Lu. Through its 3 O, Se2 shares an edge with 1 Lu, and corners with 3 Lu.", "The strongest bonds, judged by their lengths, form layers and separate H₂O groups, and the shortest contact between those is H–O at 1.64 Å. Between atoms other than H it is O–O at 2.63 Å.", "The formation energy is relative to hcp Lu (ferromagnetic in r²SCAN+rVV10, unlike the real metal; the moments lower that metal by about 25 meV per Lu atom), H₂ molecules, trigonal Se and O₂ molecules.", "The relaxed crystal is itself among the listed phases, and the Materials Project or the COD lists a sample in its space group.", "No moments survive from a start with parallel spins.", "The band gap is indirect, from the zone-boundary point k = (0, 0, 0.5) to a point near k = (0, 0.42, 0). The least direct gap lies at a point near k = (0.36, 0, 0). Here k is in the reciprocal axes of the conventional cell."]}, "run_times": {"relaxation_and_ground_state": ["The learned potential PET-MAD, first guess at the structure, which DFT may not use (64 atoms): 18 s on 4 vCPUs (Intel Xeon).", "r²SCAN+rVV10 single point, 2 runs (64 atoms, 18 k-points, spin-polarised): 69 to 99 s each on 4 vCPUs.", "r²SCAN+rVV10 relaxation, 2 runs (64 atoms): 5 s (60 k-points, 2 steps) and 9 s (18 k-points, 11 steps) on one H100 GPU.", "r²SCAN+rVV10 relaxation (64 atoms, 12 k-points, 10 steps): 42 s on 16 vCPUs (AMD EPYC).", "r²SCAN+rVV10 single point with band energies (64 atoms, 18 k-points, bands at 37 k-points): 41 s on 16 vCPUs (AMD EPYC).", "r²SCAN+rVV10 single point with band energies, 2 runs (64 atoms, 18 k-points): 4 s (bands at 7 k-points) and 5 s (bands at 32 k-points) on one H100 GPU.", "Together these used 35 vCPU-minutes and 22 s of an H100."]}}